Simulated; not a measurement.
{"material": "amorphous W₇₆Al₁₈Nb₆", "nominal_atomic_percent": {"Al": 18.0, "Nb": 6.0, "W": 76.0}, "how_its_cells_were_made": "The learned potential PET-MAD-S 1.6 cooled 6 melts of about 100 atoms (starting temperature 3200 to 3700 K) at 37 to 110 K/ps, with its pressure corrected to DFT's, to 45% of their starting temperature, and then to 300 K in a few ps. VASP, in r²SCAN at one k-point, without spin, then relaxed each glass's atoms and volume at 0 K. So fast a quench leaves more disorder than a real glass has, and the composition may really crystallise or unmix.", "cell": "Number 2 of 6. One cell's values scatter about the glass's.", "atoms_in_the_cell": {"Al": 18, "Nb": 6, "W": 76}, "structure": {"method": "A learned potential's quench, relaxed in r²SCAN by VASP.", "cubic_cell_side_angstrom": 11.778, "positions_angstrom": {"Al": [[6.56, 7.34, 11.23], [3.16, 9.14, 8.95], [9.06, 5.04, 7.18], [7.58, 7.05, 5.73], [2.64, 11.2, 3.85], [9.51, 3.36, 1.12], [1.45, 5.17, 1.09], [5.54, 6.7, 4.15], [5.6, 8.36, 1.98], [9.92, 6.28, 4.69], [6.02, 1.78, 3.36], [0.48, 5.29, 5.77], [3.74, 5.31, 11.41], [1.34, 2.81, 5.75], [4.98, 2.26, 6.6], [8.93, 2.13, 3.47], [9.89, 3.8, 9.76], [7.67, 2.34, 10.74]], "Nb": [[3.16, 4.54, 6.59], [0.14, 1.17, 4.16], [4.83, 8.17, 6.78], [10.69, 8.55, 3.0], [5.04, 11.36, 5.39], [7.37, 11.5, 9.85]], "W": [[11.78, 3.74, 7.75], [10.9, 1.32, 1.71], [0.11, 10.46, 5.19], [6.19, 10.23, 0.23], [10.34, 5.87, 1.98], [6.3, 4.6, 10.74], [8.28, 8.9, 9.81], [3.5, 0.73, 1.62], [4.09, 8.94, 4.09], [1.1, 0.48, 11.65], [5.55, 1.34, 0.24], [1.66, 7.19, 10.28], [1.69, 4.59, 9.7], [9.21, 9.28, 5.07], [2.1, 11.61, 9.04], [7.16, 3.53, 8.38], [8.06, 9.8, 2.04], [5.71, 5.76, 1.61], [4.7, 11.24, 8.01], [6.63, 9.16, 4.44], [11.07, 5.76, 11.23], [8.19, 5.51, 0.61], [2.25, 4.27, 3.69], [3.43, 1.92, 4.13], [7.77, 4.69, 3.79], [11.43, 6.23, 8.48], [0.62, 6.36, 3.43], [2.79, 6.75, 5.04], [8.0, 7.22, 2.9], [4.15, 3.41, 1.58], [11.28, 3.8, 3.3], [3.15, 9.78, 1.54], [5.95, 4.97, 6.37], [1.58, 2.39, 1.92], [5.03, 4.18, 3.99], [7.19, 9.6, 7.14], [5.7, 9.12, 9.46], [1.43, 9.73, 10.99], [5.43, 11.01, 2.68], [10.27, 3.11, 5.66], [9.92, 11.24, 3.26], [9.51, 1.55, 8.33], [10.0, 1.25, 11.04], [3.92, 8.13, 11.51], [0.63, 7.9, 0.96], [5.25, 1.71, 9.39], [11.06, 11.12, 9.7], [9.65, 10.41, 7.69], [7.54, 11.61, 4.34], [7.15, 0.65, 7.39], [4.06, 11.11, 10.8], [0.35, 1.95, 9.53], [0.69, 10.82, 2.08], [4.56, 4.17, 8.88], [9.31, 7.94, 0.43], [2.55, 0.47, 6.23], [2.63, 2.25, 8.13], [0.09, 0.66, 7.19], [2.11, 6.98, 7.57], [3.03, 2.54, 11.0], [0.15, 3.26, 11.7], [8.11, 0.72, 1.26], [6.91, 3.32, 1.5], [6.8, 6.75, 8.28], [8.79, 6.24, 9.8], [3.33, 6.77, 2.27], [7.6, 2.76, 5.8], [10.85, 8.39, 10.14], [9.53, 7.74, 7.44], [0.6, 9.2, 8.18], [1.59, 8.78, 3.63], [10.37, 10.41, 0.51], [0.02, 7.94, 5.83], [2.52, 9.59, 6.28], [4.29, 6.69, 9.2], [9.59, 0.52, 5.77]]}}, "density": {"method": "The volume that VASP's r²SCAN gave after the learned potential's quench.", "known_error": "Against 31 measured amorphous metals it was 3% high on average, and its root-mean-square error in a change was 9%.", "g_per_cm3": 15.3}, "resistivity": {"method": "Calculated by the Kubo–Greenwood formula, in r²SCAN without spin, by our plane-wave PAW DFT code, at 500 eV on a shifted 3×3×3 mesh. The formula's delta function is broadened to a half-width of 0.1 eV at 1/e of its height. The conductivity is averaged over the axes. The structure is VASP's relaxed one, with no thermal motion, so the temperature enters only by the Fermi function. Spin–orbit coupling, localisation beyond the cell, and a real sample's impurities, voids and surfaces are left out.", "known_error": "It narrowly missed our bar on 93 measured amorphous metals with under 40% of Mn, Fe and Co. It was about 10% low on average, and the root-mean-square error of the logarithm was 26% (32% among films), against 53% for one constant. By a split made afterwards, the 71 that are based on transition metals give 21% against 28%, with 83% of clearly different pairs in the right order, where our bar is 85%. All ten that measure over 300 µΩ cm came out at 0.4 to 0.7 of that. Only one of the 93 held nitrogen, and none was a boride or phosphide of an early transition metal.", "cautions": ["Some of these results are doubtful; see the notes after them."], "at_300_k_microohm_cm": 163.0, "at_other_broadenings_microohm_cm": {"0.05 eV": 178.0, "0.2 eV": 155.0, "0.4 eV": 149.0}, "notes_on_the_results": {"cautions": ["In this cell, the program found no broadening at which the conductivity is level at 300 K.", "Among the checked alloys that were calculated at 100 to 200 µΩ cm, one constant did as well as this method (22%), so a small difference from another such alloy may not be real."]}}, "density_of_states": {"method": "Our sums over the same levels, in r²SCAN without spin, by our plane-wave PAW DFT code, each broadened by exp(−x²/s²) with s = 0.15 eV, and counting both spins.", "known_error": "It wasn't checked against measurements. A measured Sommerfeld coefficient is larger than the bare one, by the electrons' coupling to vibrations and spins.", "at_the_fermi_level_per_ev_and_atom": 0.59}, "run_times": ["r²SCAN ground state and Kubo–Greenwood sums in our DFT code (100 atoms): 242 s on 16 vCPUs (AMD EPYC)."]}